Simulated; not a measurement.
{"material": "amorphous Sc₀.₅Y₀.₅O₁.₀₉N₀.₂₇ on GaN", "family": "amorphous insulators on GaN and silicon carbide", "design": {"channel": "GaN", "host": "Y", "guest": "Sc", "share": 0.5, "nitrogen": 0.2}, "what": "one cell of amorphous Sc₀.₅Y₀.₅O₁.₀₉N₀.₂₇", "formula": "Sc22Y22N12O48", "method": "Quenched from the melt with the learned potential PET-MAD, which also gave the vibrations, and relaxed with its cell in r²SCAN (our DFT code). The gap with vibrations is from one snapshot, so its difference from the gap at rest is noisy. A gap is at Γ. It passes over one filled level for every 20 anions, and up to as many empty ones that are spread over fewer than ten atoms. The optical permittivity is from r²SCAN in VASP.", "check_against_measurements": {"summary": "Barriers for holes were compared with 18 photoemission values from three groups, mostly of simple oxides on GaN. A change of insulator within one group's values was 0.63 eV off, against 1.03 eV for predicting no change, but among the metal oxides alone it was hardly better than predicting no change. Barriers for electrons failed the same check (1.6 eV off, no better than no change), and oxynitrides, the interface's own dipole and the other properties are unchecked.", "properties": {"barrier for holes": {"bar": "missed, with an error in a change of 0.63 eV, where 0.5 was allowed and predicting no change gives 1.03", "least_change_taken_as_resolved": "0.65 eV"}}, "failed": {"barrier for electrons": "an error in a change of 1.63 eV, against a bar of 0.50 and 1.60 for predicting no change"}}, "known_limit": "Against 12 measured cases on GaN and SiC, ten of this method's conduction edges were within about 0.8 eV, as often high as low. MgO's was about 3 eV too low, and that of an oxide of Al and Ti 1.5 eV too high. So a change in the barrier for electrons between insulators was no better than predicting none.", "caveats": ["By our own rule, a cell is partly crystallised if its cations' strongest Bragg peak is over half a perfect crystal's. Glassy ones have 0.15 to 0.4 of it, and some lie between.", "The hybrid's gaps of these glasses can miss those of real films by about 2 eV either way. Silica's is 9.9 eV against a measured 8.9 (Afanas'ev and Stesmans, 2000), and MgO's barriers on GaN are 2.3 eV for holes and 0.1 for electrons, against a measured 1.2 and 2.8 (Supardan and colleagues, 2019)."], "quench_ps": 13.8, "partly_crystallised": false, "density_g_cm3": 4.288, "optical_permittivity_zz": 4.522, "gap_ev": {"r2scan": 3.217, "hse06": 4.031, "dielectric_dependent_pbe0": 4.536, "dielectric_dependent_pbe0_with_vibrations": 4.313}, "cations": {"Sc": {"anions_around": 5.227, "median_bond_angstrom": 2.109}, "Y": {"anions_around": 5.955, "median_bond_angstrom": 2.301}}, "largest_force_left_ev_angstrom": 0.04, "structure_from_learned_potential": {"lattice_angstrom": [[11.452, 0.0, 0.0], [0.0, 11.452, 0.0], [0.0, 0.0, 11.452]], "sites_fractional": [["Sc", 0.7063, 0.0723, 0.4049], ["Sc", 0.3481, 0.8547, 0.2154], ["O", 0.0564, 0.5977, 0.0956], ["Y", 0.5125, 0.3927, 0.0302], ["O", 0.1552, 0.0572, 0.585], ["O", 0.4586, 0.7184, 0.5523], ["N", 0.2267, 0.5279, 0.8926], ["Y", 0.9037, 0.8797, 0.4314], ["O", 0.2248, 0.8085, 0.0711], ["Y", 0.6046, 0.8013, 0.4303], ["Sc", 0.0044, 0.8837, 0.8014], ["O", 0.5366, 0.1945, 0.0626], ["Y", 0.293, 0.7164, 0.4513], ["Y", 0.9104, 0.2741, 0.3797], ["Sc", 0.9988, 0.123, 0.6099], ["Sc", 0.6448, 0.4068, 0.3145], ["O", 0.1807, 0.4307, 0.3065], ["O", 0.7882, 0.4295, 0.4243], ["O", 0.4264, 0.8606, 0.3698], ["N", 0.6885, 0.412, 0.1335], ["O", 0.7921, 0.7194, 0.4601], ["Sc", 0.4989, 0.1263, 0.9036], ["Y", 0.3222, 0.8505, 0.745], ["O", 0.0541, 0.3631, 0.9983], ["Y", 0.2122, 0.3499, 0.4751], ["O", 0.9848, 0.9108, 0.2445], ["N", 0.8275, 0.3361, 0.7077], ["Y", 0.5741, 0.0229, 0.6516], ["Y", 0.7809, 0.7291, 0.648], ["O", 0.4244, 0.505, 0.6887], ["O", 0.1707, 0.9284, 0.8276], ["O", 0.2218, 0.7264, 0.6462], ["O", 0.9449, 0.4338, 0.2599], ["O", 0.6851, 0.8845, 0.5872], ["Sc", 0.0507, 0.5528, 0.9363], ["O", 0.3513, 0.2693, 0.604], ["Sc", 0.0522, 0.6762, 0.6157], ["Y", 0.0926, 0.739, 0.2283], ["O", 0.5718, 0.5908, 0.3281], ["O", 0.4956, 0.8088, 0.1104], ["N", 0.5855, 0.4209, 0.8568], ["N", 0.4416, 0.5623, 0.0868], ["Y", 0.3492, 0.4977, 0.2565], ["Sc", 0.0883, 0.3673, 0.1779], ["O", 0.2831, 0.683, 0.2601], ["O", 0.7294, 0.2216, 0.3112], ["O", 0.6234, 0.9854, 0.8626], ["Sc", 0.2712, 0.5677, 0.7234], ["Y", 0.5542, 0.6008, 0.7973], ["O", 0.5668, 0.181, 0.755], ["O", 0.8835, 0.873, 0.9426], ["O", 0.3056, 0.0221, 0.1493], ["Y", 0.3221, 0.0152, 0.4587], ["Sc", 0.0105, 0.1816, 0.9166], ["O", 0.3958, 0.9794, 0.9083], ["Sc", 0.573, 0.6522, 0.1571], ["Y", 0.7204, 0.2013, 0.1241], ["O", 0.9126, 0.5682, 0.6053], ["N", 0.541, 0.0865, 0.4709], ["O", 0.732, 0.6983, 0.0771], ["Sc", 0.8259, 0.7078, 0.9219], ["O", 0.992, 0.6961, 0.8234], ["N", 0.0353, 0.2812, 0.5286], ["Sc", 0.7897, 0.0232, 0.9109], ["O", 0.3693, 0.2498, 0.8659], ["O", 0.8814, 0.0775, 0.477], ["O", 0.4823, 0.3394, 0.2859], ["O", 0.0695, 0.6976, 0.4366], ["O", 0.0297, 0.2144, 0.242], ["Sc", 0.4927, 0.3352, 0.7123], ["Y", 0.7703, 0.3699, 0.8803], ["Sc", 0.4671, 0.2475, 0.4567], ["Y", 0.376, 0.1969, 0.1954], ["O", 0.1014, 0.0759, 0.0288], ["N", 0.4177, 0.7311, 0.8651], ["O", 0.2856, 0.3382, 0.1023], ["Y", 0.2624, 0.148, 0.7198], ["N", 0.3011, 0.1842, 0.3713], ["O", 0.3862, 0.9956, 0.6504], ["O", 0.6885, 0.7375, 0.8289], ["O", 0.6533, 0.5864, 0.6319], ["O", 0.2062, 0.9024, 0.336], ["Sc", 0.7347, 0.4307, 0.5926], ["Sc", 0.2247, 0.3464, 0.9283], ["Sc", 0.2332, 0.9653, 0.9916], ["Y", 0.0082, 0.3897, 0.6818], ["N", 0.1171, 0.2523, 0.7953], ["O", 0.1498, 0.5065, 0.6196], ["O", 0.9007, 0.6897, 0.2473], ["O", 0.9374, 0.052, 0.7925], ["N", 0.7336, 0.9168, 0.33], ["O", 0.8662, 0.5314, 0.9396], ["Sc", 0.3191, 0.6576, 0.9991], ["Sc", 0.4997, 0.5446, 0.5257], ["N", 0.5706, 0.3731, 0.5379], ["O", 0.8299, 0.2004, 0.9597], ["Sc", 0.5285, 0.8528, 0.9423], ["Y", 0.8504, 0.5376, 0.1332], ["Y", 0.8123, 0.8655, 0.1637], ["Y", 0.1173, 0.0488, 0.2296], ["O", 0.7421, 0.0182, 0.0767], ["Y", 0.9099, 0.579, 0.4055], ["O", 0.9561, 0.8329, 0.6318], ["O", 0.3431, 0.5253, 0.4485]]}, "structure_after_r2scan": {"lattice_angstrom": [[11.43, 0.159, -0.114], [0.159, 11.302, -0.017], [-0.114, -0.017, 11.639]], "sites_fractional": [["Sc", 0.7076, 0.0743, 0.4072], ["Sc", 0.3492, 0.8513, 0.2174], ["O", 0.0486, 0.604, 0.0908], ["Y", 0.5061, 0.3955, 0.0188], ["O", 0.1594, 0.0539, 0.5936], ["O", 0.4618, 0.7184, 0.5514], ["N", 0.2233, 0.5279, 0.8928], ["Y", 0.9096, 0.8755, 0.431], ["O", 0.2216, 0.8073, 0.0764], ["Y", 0.6087, 0.801, 0.4338], ["Sc", 0.9995, 0.8796, 0.8029], ["O", 0.5377, 0.1979, 0.0615], ["Y", 0.2956, 0.7203, 0.451], ["Y", 0.9128, 0.269, 0.378], ["Sc", 0.0004, 0.1221, 0.6127], ["Sc", 0.6442, 0.4074, 0.312], ["O", 0.1728, 0.4382, 0.3057], ["O", 0.7896, 0.4269, 0.423], ["O", 0.4285, 0.86, 0.3699], ["N", 0.678, 0.4252, 0.1352], ["O", 0.7972, 0.7184, 0.4606], ["Sc", 0.4987, 0.1257, 0.9051], ["Y", 0.3179, 0.8549, 0.7448], ["O", 0.0515, 0.3639, 0.9988], ["Y", 0.2113, 0.3531, 0.4721], ["O", 0.9844, 0.9084, 0.2433], ["N", 0.8338, 0.337, 0.7104], ["Y", 0.5775, 0.0233, 0.6533], ["Y", 0.7902, 0.724, 0.6483], ["O", 0.4248, 0.5081, 0.6817], ["O", 0.1653, 0.9124, 0.8365], ["O", 0.2252, 0.7256, 0.6444], ["O", 0.9396, 0.4286, 0.2549], ["O", 0.687, 0.881, 0.591], ["Sc", 0.0448, 0.5527, 0.9355], ["O", 0.3535, 0.2726, 0.6023], ["Sc", 0.058, 0.6763, 0.6075], ["Y", 0.0915, 0.7352, 0.2273], ["O", 0.5704, 0.588, 0.3279], ["O", 0.4913, 0.8052, 0.1103], ["N", 0.5852, 0.4296, 0.8526], ["N", 0.433, 0.5598, 0.0904], ["Y", 0.3457, 0.4945, 0.257], ["Sc", 0.0875, 0.3627, 0.1775], ["O", 0.2819, 0.6831, 0.2648], ["O", 0.7305, 0.2206, 0.3083], ["O", 0.6211, 0.9822, 0.8713], ["Sc", 0.2718, 0.5666, 0.726], ["Y", 0.5547, 0.6086, 0.7829], ["O", 0.5705, 0.1806, 0.7613], ["O", 0.8829, 0.8741, 0.943], ["O", 0.3063, 0.0202, 0.1508], ["Y", 0.3241, 0.0178, 0.4605], ["Sc", 0.0089, 0.1818, 0.9128], ["O", 0.3899, 0.9837, 0.9095], ["Sc", 0.5721, 0.6417, 0.1567], ["Y", 0.7222, 0.2068, 0.1234], ["O", 0.9201, 0.5652, 0.5995], ["N", 0.5425, 0.0857, 0.4736], ["O", 0.7264, 0.7026, 0.075], ["Sc", 0.821, 0.7103, 0.9233], ["O", 0.9791, 0.6925, 0.8201], ["N", 0.0367, 0.2819, 0.5286], ["Sc", 0.7886, 0.0255, 0.9153], ["O", 0.3725, 0.2589, 0.8675], ["O", 0.8843, 0.0773, 0.4784], ["O", 0.4835, 0.3361, 0.2916], ["O", 0.0672, 0.7024, 0.4351], ["O", 0.0318, 0.2111, 0.2438], ["Sc", 0.4976, 0.3378, 0.7108], ["Y", 0.7701, 0.3718, 0.8764], ["Sc", 0.4681, 0.25, 0.4573], ["Y", 0.3808, 0.1935, 0.198], ["O", 0.1002, 0.0779, 0.0274], ["N", 0.4147, 0.7309, 0.8649], ["O", 0.2808, 0.3334, 0.107], ["Y", 0.2689, 0.1558, 0.718], ["N", 0.3026, 0.1875, 0.371], ["O", 0.3907, 0.9974, 0.6535], ["O", 0.6909, 0.7373, 0.8206], ["O", 0.659, 0.5861, 0.6239], ["O", 0.2075, 0.9052, 0.3403], ["Sc", 0.7402, 0.4275, 0.589], ["Sc", 0.2213, 0.3457, 0.9318], ["Sc", 0.2315, 0.963, 0.993], ["Y", 0.0123, 0.392, 0.6806], ["N", 0.1192, 0.2526, 0.7976], ["O", 0.1545, 0.5052, 0.6186], ["O", 0.8981, 0.6874, 0.2488], ["O", 0.9359, 0.0533, 0.7938], ["N", 0.7339, 0.9175, 0.3323], ["O", 0.8617, 0.5309, 0.9408], ["Sc", 0.3165, 0.659, 0.9968], ["Sc", 0.5018, 0.5431, 0.5219], ["N", 0.5752, 0.3688, 0.5438], ["O", 0.8289, 0.2038, 0.9621], ["Sc", 0.523, 0.8516, 0.9471], ["Y", 0.8478, 0.5396, 0.1304], ["Y", 0.8085, 0.8652, 0.1682], ["Y", 0.118, 0.044, 0.2258], ["O", 0.7459, 0.0227, 0.0791], ["Y", 0.9121, 0.574, 0.4026], ["O", 0.9602, 0.834, 0.6295], ["O", 0.3443, 0.5229, 0.4457]]}, "run_times": ["r²SCAN and HSE06 on the channel's crystal in our DFT code (4 atoms): 11 s on 16 vCPUs (Intel Xeon).", "melt, quench and vibrations of the glass with PET-MAD, 6 runs (104 atoms): 1,481 to 5,841 s each on 4 vCPUs (AMD EPYC).", "r²SCAN relaxation of the glass in our DFT code, 6 runs (104 atoms): 100 to 477 s each on 16 vCPUs (AMD EPYC).", "levels of the glass in our DFT code, once with HSE06 and twice with dielectric-dependent PBE0, 6 runs (104 atoms): 223 to 449 s each on 16 vCPUs (AMD EPYC, Intel Xeon).", "melt and quench of the insulator on the channel with PET-MAD, 10 runs (285 atoms): 625 to 1,804 s each on 16 vCPUs (AMD EPYC, Intel Xeon).", "r²SCAN relaxation of the stack in our DFT code, 10 runs (375 atoms): 443 to 846 s each on 16 vCPUs (Intel Xeon)."]}